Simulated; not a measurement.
{"formula": "C19H12CoN4O4", "space_group": "Cc", "property": "orbital make-up of the electronic states", "method": {"name": "r²SCAN+rVV10, with Löwdin's projections of the states", "program": "our DFT code", "known_error": "In our tests on 61 crystals, our DFT code and VASP agreed within 0.05 eV on a centre and 1 point on a share nine times in ten, but another choice of orbitals often changes a share by 10 to 60% of itself, and typically moves a centre by 0.1 eV, or by 0.3 for an early metal's d and 0.7 for a metal's p."}, "notes": ["Our DFT code projects the states on free atoms' orbitals, made orthogonal by Löwdin's method, and our own script averages over energy, so counts and shares are approximate.", "A shell's centre is the mean energy of the middle 80% of its filled states, over all its element's atoms, and its marks are the means around their 10% and 90% points. Its count includes its share of the bonds, so a formally empty shell has one too.", "Energies are from the valence-band top, and states are counted down to −12 eV. A shell may have gaps between its marks, so its centre is a mean and needn't be a level. Weight in a distant band can pull a mark far out, and the centre too.", "The shares of the highest filled and the lowest empty state are means over any states that are degenerate with them. Those within 0.3 eV can differ, since a flatter band nearby can outweigh that state.", "The rest of the states lies in shells that aren't named, such as most elements' outer s, or in no orbital, as between the atoms. Most metals' empty p shells aren't projected on, so their neighbours' counts and shares take in part of that weight.", "The remaining notes are on the crystal's structure and ground state.", "Without a U, the gap in r²SCAN+rVV10 of a compound with moments on an open d shell can be several times too narrow.", "r²SCAN+rVV10 can choose the wrong magnetic order, or give one to a crystal that really has none."], "caution": "Some of these results are doubtful; see the notes after them.", "values": {"filled_shells": {"Co 3d": {"electrons_per_atom": 7.2, "centre_eV": -2.04, "lower_mark_eV": -5.0, "upper_mark_eV": -0.1}, "C 2p": {"electrons_per_atom": 2.5, "centre_eV": -5.81, "lower_mark_eV": -9.7, "upper_mark_eV": -2.3}, "O 2p": {"electrons_per_atom": 4.7, "centre_eV": -4.01, "lower_mark_eV": -7.8, "upper_mark_eV": -1.3}, "N 2p": {"electrons_per_atom": 3.3, "centre_eV": -5.58, "lower_mark_eV": -10.1, "upper_mark_eV": -1.6}, "H 1s": {"electrons_per_atom": 0.6, "centre_eV": -6.88, "lower_mark_eV": -10.3, "upper_mark_eV": -4.2}}, "shares_within_0.3_eV_of_the_valence_band_top_percent": {"Co 3d": 55, "N 2p": 18, "O 2p": 17, "C 2p": 8, "the rest": 3}, "shares_within_0.3_eV_of_the_conduction_band_bottom_percent": {"C 2p": 57, "Co 3d": 19, "N 2p": 18, "O 2p": 2, "the rest": 4}, "shares_of_the_highest_filled_state_percent": {"Co 3d": 63, "O 2p": 14, "N 2p": 11, "C 2p": 10, "the rest": 2}, "shares_of_the_lowest_empty_state_percent": {"C 2p": 53, "Co 3d": 25, "N 2p": 16, "O 2p": 3, "the rest": 4}, "other_spins_edge_below_the_valence_band_top_eV": 0.09, "other_spins_edge_above_the_conduction_band_bottom_eV": 0.1, "top_and_bottom_have_opposite_spins": false}, "structure": {"cell": {"a": 9.929, "b": 23.45, "c": 7.774, "beta": 118.75}, "sites": [["Co", "4a", 0.0019, 0.1116, -0.008], ["C", "4a", 0.0083, 0.4353, 0.5863], ["C", "4a", 0.0154, 0.2925, 0.0529], ["C", "4a", 0.0218, 0.2336, 0.0794], ["C", "4a", 0.0814, 0.4489, 0.1506], ["C", "4a", 0.0827, 0.2072, 0.273], ["C", "4a", 0.1326, 0.1218, 0.4396], ["C", "4a", 0.1306, 0.2382, 0.4455], ["C", "4a", 0.1478, 0.4547, 0.6056], ["C", "4a", 0.185, 0.487, 0.1396], ["C", "4a", 0.1817, 0.1493, 0.6182], ["C", "4a", 0.182, 0.2085, 0.62], ["C", "4a", 0.2488, 0.4156, 0.5735], ["C", "4a", 0.2546, 0.0459, 0.0764], ["C", "4a", 0.3314, 0.4674, 0.1633], ["C", "4a", 0.4063, 0.0268, 0.0993], ["C", "4a", 0.3988, 0.2237, 0.2075], ["C", "4a", 0.4098, 0.2818, 0.2444], ["C", "4a", 0.4442, 0.0313, 0.6314], ["C", "4a", 0.453, 0.1859, 0.3645], ["O", "4a", 0.1671, 0.0093, 0.0869], ["O", "4a", 0.2209, 0.0988, 0.0455], ["O", "4a", 0.2153, 0.3644, 0.5283], ["O", "4a", 0.3825, 0.4167, 0.2115], ["N", "4a", 0.0866, 0.1499, 0.2717], ["N", "4a", 0.377, 0.4375, 0.5817], ["N", "4a", 0.4136, 0.4935, 0.6308], ["N", "4a", 0.4705, 0.3029, 0.4266], ["H", "4a", 0.0591, 0.3202, 0.1797], ["H", "4a", 0.1136, 0.4045, 0.1801], ["H", "4a", 0.1292, 0.0756, 0.4308], ["H", "4a", 0.1303, 0.2843, 0.4468], ["H", "4a", 0.2161, 0.1247, 0.7509], ["H", "4a", 0.2196, 0.2322, 0.7552], ["H", "4a", 0.3479, 0.2078, 0.0586], ["H", "4a", 0.3649, 0.0601, 0.6444], ["H", "4a", 0.3696, 0.3132, 0.1276], ["H", "4a", 0.4442, 0.1403, 0.3383], ["H", "4a", 0.4808, 0.1096, 0.0574], ["H", "4a", 0.5166, 0.4963, 0.1378]], "relaxed_in": "r²SCAN+rVV10", "starting_structure": "a measured one from the Crystallography Open Database"}, "ground_state": {"method": "r²SCAN+rVV10", "program": "our DFT code", "energy_above_hull_meV_per_atom": 221, "magnetic_order": "ferromagnetic", "kind_of_order_is_decided_in_this_method": false}, "notes_on_the_results": {"notes": ["What a shell has below the lowest energy that is counted, as in the 2s bands of N, O and F, is left out, so its count can be short. That limit may run through a band here, so the marks and centres of N 2p and H 1s may depend on it.", "The remaining notes are on the crystal's structure and ground state.", "The magnetic order is undecided, since the lowest states are too close to rank with confidence."]}, "run_times": {"this_property": ["Our DFT code, r²SCAN+rVV10 single point with density of states (80 atoms, 4×4×4 k-mesh, 8×8×8 k-mesh for the density of states, spin-polarised): 24 min on 16 vCPUs (AMD EPYC)."]}}